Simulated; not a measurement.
{"formula": "Zr2Ir3Ga", "space_group": "P6_3/mmc", "property": "plasma frequency and Fermi velocity", "method": {"name": "r²SCAN", "program": "The DFT code and BoltzTraP2 26.3.1", "known_error": "In our tests on 28 metals, its plasma frequencies missed the measured ones by 13% in the median and were mostly too high, most of all in the magnets Fe and FeSn, at 1.7 and 2.6 times the measured."}, "notes": ["BoltzTraP2 interpolated the bands from 549 irreducible k-points. The sums over the Fermi surface are at 300 K, without spin–orbit coupling. The plasma frequency is Drude's, unscreened. All electrons are taken to have one mean free path λ, which isn't calculated. Correlations that make electrons heavier are left out."], "structure": {"cell": {"a": 5.397, "c": 7.898}, "sites": [["Zr", "4f", "1/3", "2/3", 0.0584], ["Ir", "6h", 0.8301, 0.6602, 0.25], ["Ga", "2a", 0, 0, 0]], "relaxed_in": "r²SCAN", "starting_structure": "a calculated one from the Alexandria database"}, "values": {"plasma_frequency_eV": 3.45, "rms_fermi_velocity_1e5_m_per_s": 3.4, "resistivity_times_mean_free_path_1e-16_ohm_m2": 15.2, "lowest_plasma_frequency_eV": 3.2, "highest_plasma_frequency_eV": 3.9, "resistivity_times_mean_free_path_along_best_axis_1e-16_ohm_m2": 12.5, "resistivity_times_mean_free_path_along_worst_axis_1e-16_ohm_m2": 17.1}, "ground_state": {"method": "r²SCAN", "program": "dft", "energy_above_hull_meV_per_atom": 46, "magnetic_order": "none"}, "notes_on_the_results": {"notes": ["The plasma frequency is 3.20 eV in the ab plane and 3.90 along c, with a root mean square of 3.45. On their own k-mesh, these sums have 0.65 states per eV and atom at the Fermi level.", "The resistivity times λ is 17.1 × 10⁻¹⁶ Ω m² in the ab plane and 12.5 along c, with a harmonic mean of 15.2."]}, "run_times": {"this_property": ["r²SCAN single point with band energies (12 atoms, 320 k-points, bands at 48 k-points): 17 s on 4 vCPUs (AMD EPYC).", "r²SCAN single point with band energies, 6 runs (12 atoms, 320 k-points): from 7 s (bands at 95 k-points) to 23 s (bands at 320 k-points) on 16 vCPUs, summing to 1.7 min.", "BoltzTraP2, band interpolation and Boltzmann transport, 4 runs (12 atoms): from 3 s (8 bands, 48 irreducible k-points) to 6 s (8 bands, 549 irreducible k-points) on 4 vCPUs, summing to 17 s.", "Together these used 29 vCPU-minutes."]}}